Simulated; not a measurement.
{"formula": "Sr3Mg2Cu2Sb4", "space_group": "P-3m1", "property": "dielectric response", "method": {"name": "r²SCAN perturbation theory for the field, and r²SCAN+rVV10 finite displacements for the vibrations, at 0 K", "program": "dft", "known_error": "In our tests against measurements, in r²SCAN, electronic permittivities over 5, in transition metals' compounds, were typically 16% too high (12 crystals), and static ones under 20 in those compounds were 13% off (10, mostly measured at room temperature)."}, "notes": ["In our tests on crystals that have gaps under 1.5 eV and no Pb or Bi, the electronic permittivity was up to 40% off.", "Our six compounds of Cu had electronic permittivities 15 to 38% too high.", "The indices and the reflectance, at normal incidence, hold well below the gap and above the vibrations, and the polarisability is by Clausius and Mossotti's relation. A single permittivity is a mean over directions, and the single index and the reflectance follow from the mean electronic permittivity. The principal indices are listed lowest first, and the birefringence is their spread.", "Tensors have x along a and y in the plane of a and b, and a Born tensor is that of the atom at its site's listed position, with a row for each direction of the field. An element's sites are numbered in the structure's order.", "The listed frequencies are harmonic, at Γ and transverse, with each degenerate set given once. Stability away from Γ wasn't calculated.", "The values leave out spin–orbit coupling.", "The remaining notes are on the crystal's structure and ground state.", "With spin–orbit coupling a gap in r²SCAN+rVV10 is usually too narrow, so it needn't be nearer the real one than the gap without."], "caution": "Some of these results are doubtful; see the notes after them.", "structure": {"cell": {"a": 4.58, "c": 16.632}, "sites": [["Sr", "1a", 0, 0, 0], ["Sr", "2c", 0, 0, 0.2612], ["Mg", "2d", "1/3", "2/3", 0.4408], ["Cu", "2d", "1/3", "2/3", 0.8687], ["Sb", "2d", "1/3", "2/3", 0.1305], ["Sb", "2d", "1/3", "2/3", 0.6158]], "relaxed_in": "r²SCAN+rVV10", "starting_structure": "a calculated one from the Alexandria database"}, "values": {"static_permittivity": 15.8, "electronic_permittivity": 10.7, "ionic_permittivity": 5.11, "refractive_index": 3.26, "principal_refractive_indices": [3.036, 3.373, 3.373], "birefringence": 0.337, "reflectance_below_the_gap": 0.282, "electronic_polarisability_Å3_per_formula_unit": 55.0, "static_permittivity_tensor": [[15.8, 0, 0], [0, 15.8, 0], [0, 0, 15.6]], "electronic_permittivity_tensor": [[11.4, 0, 0], [0, 11.4, 0], [0, 0, 9.22]], "born_charges_e": [{"site": "Sr1", "mean": 2.45, "tensor": [[2.25, 0, 0], [0, 2.25, 0], [0, 0, 2.87]]}, {"site": "Sr2", "mean": 2.46, "tensor": [[2.22, 0, 0], [0, 2.22, 0], [0, 0, 2.95]]}, {"site": "Mg", "mean": 1.66, "tensor": [[1.72, 0, 0], [0, 1.72, 0], [0, 0, 1.54]]}, {"site": "Cu", "mean": 0.47, "tensor": [[0.77, 0, 0], [0, 0.77, 0], [0, 0, -0.12]]}, {"site": "Sb1", "mean": -2.89, "tensor": [[-3.01, 0, 0], [0, -3.01, 0], [0, 0, -2.67]]}, {"site": "Sb2", "mean": -2.92, "tensor": [[-2.82, 0, 0], [0, -2.82, 0], [0, 0, -3.14]]}], "infrared_active_frequencies_cm-1": [50, 67, 91, 100, 111, 127, 157, 167, 242, 259], "permittivity_that_each_adds": [0.0, 0.05, 0.07, 0.0, 1.7, 1.88, 0.0, 0.59, 0.67, 0.16], "other_optical_frequencies_cm-1": [47, 68, 74, 96, 110, 118, 160, 168, 227, 260], "highest_polar_longitudinal_frequency_cm-1": 267}, "ground_state": {"method": "r²SCAN+rVV10", "program": "dft", "energy_above_hull_meV_per_atom": 11, "magnetic_order": "none"}, "notes_on_the_results": {"notes": ["The least direct gap is only 1.12 eV in r²SCAN+rVV10, whose gaps are usually too narrow, so the electronic permittivity and the figures that grow with it may be too large. In our tests r²SCAN's ε∞ was 7% above measurement in GaAs, but 29% in Cu₂O, whose band edge has d states.", "Of the 5.11 that the ions add to the mean permittivity, 1.88 comes from the vibration at 127 cm⁻¹ (kinetic energy 67% Sr and 29% Sb), 1.70 from that at 111 cm⁻¹ (70% Sr, 15% Sb and 14% Cu) and 0.67 from that at 242 cm⁻¹ (82% Mg and 18% Sb). The polar vibrations' mean frequency, weighted by what each adds and taken over inverse squares, is 131 cm⁻¹.", "The lowest optical vibration's kinetic energy is 50% Sb, 28% Sr and 19% Cu, and the highest one's 89% Mg and 11% Sb.", "The structure's symmetry forbids piezoelectricity.", "The remaining notes are on the crystal's structure and ground state.", "In r²SCAN+rVV10, a gap as narrow as this crystal's is often half the real one, or less."]}, "run_times": {"this_property": ["r²SCAN+rVV10 finite-difference Γ-point phonons with their ground state (11 atoms, 98 k-points): 62 s on 16 vCPUs (AMD EPYC).", "r²SCAN DFPT permittivity and Born charges with their ground state (11 atoms, 98 k-points, 300-point k-mesh for the density and further k-points of its own for the field's response): 2.3 min on 16 vCPUs (AMD EPYC).", "Together these used 53 vCPU-minutes."]}}